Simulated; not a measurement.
{"formula": "Ba2Sn3Ge", "space_group": "Pmm2", "property": "relaxed structure and formation energy", "method": {"name": "r²SCAN", "program": "dft", "known_error": "On alloys and other crystals with few anions or none in our tests, it missed measured formation enthalpies by 0.05 eV per atom and volumes by 1.5% on average. Its competing phases and elements may have used any of our builds. Put on one zero, their energies agreed within 0.13 meV per atom in nine of ten, but about one magnetic run in fifty ended in another state."}, "notes": ["A learned potential took the relaxation's first steps, and DFT finished it. No distortion of lower symmetry was looked for, except any that an order of spins or orbitals brings, so the crystal may be unstable against one.", "The values with spin–orbit coupling rest on a further run, with no atom moved. All the others leave it out.", "The hull is built from a list of measured and predicted phases of these elements, in the same method. Most of those were relaxed by a learned potential and then loosely by DFT, which in a few left the potential's cell as it was.", "The states at the Fermi level are averaged over about 0.1 eV.", "A label such as Ba1 counts that element's sites, in the structure's order.", "The formation energy is relative to bcc Ba, grey Sn and diamond Ge.", "Our list of phases has no other structure of this formula, so none was compared.", "r²SCAN puts grey tin, the reference for Sn, about 0.1 eV per atom too far below white tin, the metal (against the real difference in Mehl et al., arXiv:2010.07168). So a metal's formation energy can be about 0.1 eV too high for each Sn atom, as our fit to measured intermetallics also finds, with a wide scatter. That changes its energy above the hull only where elemental Sn is a competing phase."], "structure": {"cell": {"a": 4.647, "b": 4.975, "c": 8.953}, "sites": [["Ba", "1a", 0, 0, 0], ["Ba", "1c", 0.5, 0, 0.4809], ["Sn", "1b", 0, 0.5, 0.313], ["Sn", "1b", 0, 0.5, 0.6503], ["Sn", "1d", 0.5, 0.5, 0.8384], ["Ge", "1d", 0.5, 0.5, 0.1486]], "relaxed_in": "r²SCAN", "before_relaxation": {"source": "a calculated one from the Alexandria database", "space_group": "Pmm2", "cell": {"a": 4.685, "b": 4.943, "c": 9.058}, "sites": [["Ba", "1a", 0, 0, 0], ["Ba", "1c", 0.5, 0, 0.4822], ["Sn", "1b", 0, 0.5, 0.3142], ["Sn", "1b", 0, 0.5, 0.6496], ["Sn", "1d", 0.5, 0.5, 0.838], ["Ge", "1d", 0.5, 0.5, 0.1498]]}}, "values": {"formation_energy_eV_per_atom": -0.576, "energy_above_hull_meV_per_atom": 103, "cohesive_energy_eV_per_atom": 3.53, "band_gap_eV": 0.0, "states_at_fermi_level_per_eV_per_atom": 0.44, "unenhanced_sommerfeld_coefficient_mJ_per_K2_per_mol_of_atoms": 1.03, "density_g_per_cm3": 5.64, "volume_Å3_per_atom": 34.49, "magnetic_order": "none", "formation_energy_with_spin_orbit_eV_per_atom": -0.578, "band_gap_with_spin_orbit_eV": 0.0, "states_at_fermi_level_with_spin_orbit_per_eV_per_atom": 0.44, "dimensions_of_bonding": 3, "is_polar": true, "nearest_neighbours_Å": {"Sn–Ge": 2.75, "Sn–Sn": 2.87, "Ba–Ge": 3.65, "Ba–Sn": 3.7}, "neighbours": {"Ba1": "4 Ge at 3.65 Å and 8 Sn (4 at 3.70, 2 at 3.75 and 2 at 4.00 Å)", "Ba2": "10 Sn (4 at 3.72, 4 at 3.73 and 2 at 4.05 Å) and 2 Ge at 3.88 Å", "Sn1": "2 Ge at 2.75 Å, 1 Sn at 3.02 Å and 6 Ba (4 at 3.72 and 2 at 3.75 Å)", "Sn2": "3 Sn (2 at 2.87 and 1 at 3.02 Å) and 6 Ba (4 at 3.73 and 2 at 4.00 Å)", "Sn3": "1 Ge at 2.78 Å, 2 Sn at 2.87 Å and 6 Ba (4 at 3.70 and 2 at 4.05 Å)", "Ge": "3 Sn (2 at 2.75 and 1 at 2.78 Å) and 6 Ba (4 at 3.65 and 2 at 3.88 Å)"}, "lowest_mixture_of_other_formulas": [{"formula": "BaSn2", "space_group": "P-3m1", "share_of_atoms": 0.75, "formation_energy_eV_per_atom": -0.696, "structure_is_from": "the Materials Project"}, {"formula": "BaGe2", "space_group": "Pnma", "share_of_atoms": 0.25, "formation_energy_eV_per_atom": -0.631, "structure_is_from": "the Materials Project"}], "energy_above_that_mixture_meV_per_atom": 103}, "notes_on_the_results": {"notes": ["No moments survive from a start with parallel spins."]}, "run_times": {"relaxation_and_ground_state": ["The learned potential PET-MAD, first guess at the structure, which DFT may not use (6 atoms): 9 s on 4 vCPUs (Intel Xeon).", "r²SCAN single point, 4 runs (6 atoms): from 11 s (180 k-points, light settings) to 27 s (432 k-points) on 4 vCPUs (AMD EPYC), summing to 68 s.", "r²SCAN relaxation, 2 runs (6 atoms): 29 s (180 k-points, 6 steps) and 47 s (192 k-points, 9 steps) on 4 vCPUs (AMD EPYC).", "r²SCAN relaxation (6 atoms, 432 k-points, 6 steps): 17 s on 16 vCPUs (AMD EPYC).", "r²SCAN single point with band energies (6 atoms, 216 k-points, bands at 203 k-points): 6 s on 16 vCPUs (AMD EPYC).", "r²SCAN single point with density of states (6 atoms, 108 k-points, 864-point k-mesh for the density of states): 38 s on 4 vCPUs (AMD EPYC).", "r²SCAN+SOC single point with density of states (6 atoms, 108 k-points, 864-point k-mesh for the density of states): 24 s on 16 vCPUs (AMD EPYC).", "Together these used 25 vCPU-minutes."]}}